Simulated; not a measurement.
{"formula": "Ra2AuInO4", "space_group": "P4/mmm", "property": "Mössbauer parameters", "of": {"nucleus": "197Au"}, "method": {"name": "r²SCAN", "program": "dft", "known_error": "Those of linear gold(I) were 11 to 38% too small, and those of square-planar gold(III) up to 1.9 mm/s off, most of all where the measured one is near zero."}, "notes": ["Spin–orbit coupling is left out, which can move the gradients at and beside Au and In. In our tests it moved some heavy elements' by next to nothing, and Bi's in Bi₂Se₃ by over half.", "The line was fitted to shifts from −1.47 to +2.45 mm/s, so one outside that range may be further off.", "The remaining notes are on the crystal's structure and ground state.", "Nearly all the compounds of Ra from which the hull is built are copies of like elements' compounds, so a missing competing phase is likelier than usual.", "The gap of an oxide of Zn, Cd, In or tetravalent Sn in r²SCAN is often half the real one."], "structure": {"cell": {"a": 4.221, "c": 8.567}, "sites": [["Ra", "2g", 0, 0, 0.2691], ["Au", "1c", 0.5, 0.5, 0], ["In", "1d", 0.5, 0.5, 0.5], ["O", "2e", 0, 0.5, 0.5], ["O", "2h", 0.5, 0.5, 0.234]], "relaxed_in": "r²SCAN", "starting_structure": "a guess, made by putting other elements into another crystal's structure, with its cell estimated from like compounds, by learned potentials and a fit to DFT's volumes"}, "values": {"sites": {"Au": {"isomer_shift_mm_per_s": null, "quadrupole_splitting_mm_per_s": -5.41, "Vzz_1e21_V_per_m2": -51.0, "asymmetry": 0, "Vzz_axis": "along c (towards a neighbouring O)"}}}, "ground_state": {"method": "r²SCAN", "program": "dft", "energy_above_hull_meV_per_atom": 0, "magnetic_order": "none"}, "notes_on_the_results": {"notes": ["The parameters are for atoms at rest. Velocities are for the γ ray of 77.3 keV. The splitting has the sign of eQVzz, for the ground level's tabulated quadrupole moment Q of +547 mb (Stone, IAEA, INDC(NDS)-0833, 2021).", "At Au the isomer shift comes out as +3.75 mm/s.", "By Löwdin's projections in the DFT code, Au's d orbitals hold 9.46 electrons, and dxy + dx²−y² − (dxz + dyz)/2 − dz² is +0.42, with z along the axis of Vzz. These counts move charge from anions to cations, so they compare only between sites with like neighbours, and to about 0.03 electron. A positive imbalance makes Vzz more positive, but uneven p orbitals, which aren't counted, often outweigh it.", "The isomer shift is against a source in Pt, from the density at the nucleus by a straight line that is fitted to the measured shifts of 12 sites. It misses those by nearly a fifth of their range, so the shift isn't given as a value."]}, "run_times": {"this_property": ["r²SCAN single point with electric field gradients (8 atoms, 294 k-points): 14 s on 4 vCPUs (Intel Xeon).", "r²SCAN single point (8 atoms, 294 k-points): 19 s on 4 vCPUs (Intel Xeon).", "Together these used 2.2 vCPU-minutes."]}}